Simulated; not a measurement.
{"formula": "Y2Cu7", "space_group": "R-3m", "property": "electric field gradients and quadrupole couplings", "method": {"name": "r²SCAN", "program": "dft", "known_error": "In our tests on 74 crystals, 83 quadrupole couplings of various elements lay typically 10% from the measured ones, and within 25% four times in five, though small ones can be far off."}, "notes": ["The gradients are for atoms at rest. Vzz is the tensor's principal value of largest size. A coupling is the size of eQVzz/h, for the isotope's tabulated quadrupole moment Q (Stone, IAEA, INDC(NDS)-0833, 2021). A site's number counts its element's sites in the structure's order."], "caution": "Some of these results are doubtful; see the notes after them.", "structure": {"cell": {"a": 5.056, "c": 37.149}, "sites": [["Y", "6c", 0, 0, 0.3523], ["Y", "6c", 0, 0, 0.4494], ["Cu", "3a", 0, 0, 0], ["Cu", "6c", 0, 0, 0.112], ["Cu", "6c", 0, 0, 0.2216], ["Cu", "9d", 0.5, 0, 0.5], ["Cu", "18h", 0.1661, 0.8339, 0.7241]], "relaxed_in": "r²SCAN", "starting_structure": "a calculated one from the Alexandria database"}, "values": {"sites": {"Y1": {"Vzz_1e21_V_per_m2": -0.44, "asymmetry": 0.0}, "Y2": {"Vzz_1e21_V_per_m2": 5.39, "asymmetry": 0.0}, "Cu1": {"Vzz_1e21_V_per_m2": -3.82, "asymmetry": 0.0, "Vzz_axis": "along c", "isotope": "63Cu", "quadrupole_coupling_size_MHz": 20.3, "highest_NQR_line_MHz": 10.2}, "Cu2": {"Vzz_1e21_V_per_m2": -3.3, "asymmetry": 0.0, "Vzz_axis": "along c", "isotope": "63Cu", "quadrupole_coupling_size_MHz": 17.5, "highest_NQR_line_MHz": 8.77}, "Cu3": {"Vzz_1e21_V_per_m2": -3.25, "asymmetry": 0.0, "Vzz_axis": "along c", "isotope": "63Cu", "quadrupole_coupling_size_MHz": 17.3, "highest_NQR_line_MHz": 8.65}, "Cu4": {"Vzz_1e21_V_per_m2": 4.54, "asymmetry": 0.37, "Vzz_axis": "at right angles to c", "isotope": "63Cu", "quadrupole_coupling_size_MHz": 24.2, "highest_NQR_line_MHz": 12.4}, "Cu5": {"Vzz_1e21_V_per_m2": 4.59, "asymmetry": 0.54, "Vzz_axis": "at right angles to c", "isotope": "63Cu", "quadrupole_coupling_size_MHz": 24.4, "highest_NQR_line_MHz": 12.8}}}, "ground_state": {"method": "r²SCAN", "program": "dft", "energy_above_hull_meV_per_atom": 24, "magnetic_order": "none"}, "notes_on_the_results": {"notes": ["By Löwdin's projections, Cu1's d orbitals hold 9.71 electrons, and dxy + dx²−y² − (dxz + dyz)/2 − dz² is −0.02, with z along the axis of Vzz; Cu4's d orbitals hold 9.75 electrons, and dxy + dx²−y² − (dxz + dyz)/2 − dz² is +0.01, with z along the axis of Vzz; Cu5's d orbitals hold 9.74 electrons, and dxy + dx²−y² − (dxz + dyz)/2 − dz² is +0.02, with z along the axis of Vzz. These counts move charge from anions to cations, so they compare only between sites with like neighbours, and to about 0.03 electron. A positive imbalance makes Vzz more positive, but uneven p orbitals, which aren't counted, often outweigh it.", "At Y1 and Y2, a coarser mesh of k-points may change the gradient by up to a quarter, or by 0.04 × 10²¹ V/m² where it is small."]}, "run_times": {"this_property": ["r²SCAN single point with electric field gradients, 2 runs (18 atoms): 16 s (432 k-points) and 39 s (784 k-points) on 16 vCPUs.", "r²SCAN single point (18 atoms, 432 k-points): 19 s on 16 vCPUs (AMD EPYC).", "Together these used 20 vCPU-minutes."]}}